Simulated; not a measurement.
{"material": "amorphous SiO₂/largely crystalline HfO₂ with an oxide layer of 50% La and 50% Na, at 10.9×10¹⁴ cations/cm²", "family": "thinner and thicker dipole layers between amorphous silica and largely crystalline hafnia", "design": {"dopant": "Na", "codopant": "La", "share": 50, "cations": 12}, "added_cations_1e14_per_cm2": {"La": 5.44, "Na": 5.44}, "method": "Learned potentials made this structure. NEP89 quenched the two films, and PET-MAD relaxed them, and then, with every mass set to 25 u, melted the middle of the stack at 5000 K, held it at 3200 K for 4.5 ps, cooled it to 1400 K in 9 ps and then to 100 K, and relaxed it. r²SCAN at 500 eV (PAW, Γ point, dipole correction) then relaxed it for up to 12 steps, towards 0.12 eV/Å. Atoms tagged 0 stayed where the potentials put them, and those tagged 2 moved as one body. The undoped stacks' and crystalline oxides' values were calculated beforehand in the DFT code, with the same PAW files. A threshold shift is the vacuum step of a blank, which is the same stack with a layer of HfO₂, less this stack's. The blank's layer has as many cations as this one. What HSE06 adds to the blank is taken from a blank with eight. No cell was tested for whether bonds still join the silica to the hafnia.", "check_against_measurements": "At this dose the method failed its check. With La, Al and Y, mean shifts from the blank were 0.37 V off, where predicting no shift gives 0.29, though the three came out in the measured order. From the stack with no layer, which wasn't the check's zero, they were 0.20 V off. The measured values were interpolated or scaled from other doses, and the other elements and quantities are unchecked at this one. Measured with La alone, in other stacks: −55 mV for each 10¹⁴/cm² (Suarez-Segovia et al., IEEE Electron Device Letters), and −0.35 V from a cap of unknown dose (Sato et al., VLSI Symposium 2008). No measured shift was compared for Na.", "limits": "There is no silicon channel, gate metal or fixed charge, and the layer was put at the interface by hand. The potentials have no explicit long-range electrostatics. PET-MAD's energies favour large dipoles more than r²SCAN's do, so it probably exaggerates differences between layers. The slab's free faces can set its gap. The melt's height is fixed by an assumed volume for each oxide, which the added thickness mostly repeats.", "note": "This is one small glass. Its step scatters from glass to glass by 0.6 to 1.2 V, depending on the layer, so only the mean of many is a prediction. A state's shares are as the DFT code divides it among the atoms, and another division would give other shares.", "zero_of_the_shifts": "The blank only adds HfO₂ to HfO₂, which should shift nothing, yet its vacuum step lies 0.41 ± 0.05 V from that of the stack with no layer, for an unknown cause. So the zero of these shifts is unsure by about that much, and those from the blank were mostly more negative than the measured ones.", "threshold_shift_of_all_cells_V": {"mean": -1.613, "standard_error": 0.081, "cells": 126, "mean_from_the_stack_with_no_layer": -1.198}, "r2SCAN": {"vacuum_step_hafnia_less_silica_eV": 0.116, "slab_gap_eV": 3.946, "highest_filled_state_shares": {"O": 0.95, "Si": 0.0, "Hf": 0.04, "Na": 0.0, "La": 0.0}, "lowest_empty_state_shares": {"O": 0.62, "Si": 0.14, "Hf": 0.01, "Na": 0.07, "La": 0.17}, "threshold_shift_V": -1.994, "largest_force_left_eV_per_angstrom": 0.449, "dopants": {"La": {"effective_coordination_number": 5.11, "oxygen_bond_angstrom": 2.4, "share_of_its_oxygens_on_Si": 0.57, "share_of_its_oxygens_on_Hf": 0.48}, "Na": {"effective_coordination_number": 4.59, "oxygen_bond_angstrom": 2.419, "share_of_its_oxygens_on_Si": 0.48, "share_of_its_oxygens_on_Hf": 0.64}}, "Si_O_Si_bridges": 41, "oxygens_on_one_Si": 14, "O_O_bonds": 0}, "structure_from_the_learned_potentials": {"cell_angstrom": [10.5, 10.5, 30.0], "elements": "O O O O O O Si O O O O Si O Si O O O O O O Si Si O O O Si O O Si Si O O Si O O O Si Si O O O Si O Si O Si O O O O O Si Si Si O O Si Si O Si O Si O Si O O O Si O O O Si O O O Hf O O O Hf Hf Hf O O O Hf Hf O O O O O O O O O O O Hf O O Hf O Hf O Hf O O Hf Hf O O Hf O O Hf Hf Hf O O O O O Hf Hf Hf O O O O O O Hf O O O Hf Hf O O Hf Hf O O O O Na La Na O O O La O Na Na La O O Na La Na La O La O O O", "tags": "100011010110110101000100011010111101001101001011100110001101101100100010121122221211212212122221111112212112212121122112222121111212211211122212111111111111111111111111", "positions_angstrom": [[6.847, 1.78, 13.918], [0.661, 9.747, 8.189], [6.392, 0.08, 5.924], [7.056, 6.276, 7.814], [8.586, 1.513, 11.949], [6.584, 4.478, 9.73], [3.548, 4.322, 8.436], [8.829, 7.363, 16.313], [1.014, 5.761, 5.566], [1.847, 9.439, 10.774], [6.599, 10.127, 15.484], [2.032, 4.522, 5.865], [6.546, 2.087, 16.558], [7.676, 8.891, 9.56], [0.21, 8.219, 6.071], [8.73, 2.246, 9.522], [8.786, 9.761, 6.914], [3.478, 5.217, 9.78], [6.623, 9.384, 8.338], [3.448, 2.837, 9.083], [7.683, 5.137, 8.745], [6.119, 1.173, 15.309], [4.848, 4.446, 7.466], [6.923, 8.059, 5.989], [3.56, 4.6, 5.213], [9.896, 6.814, 9.377], [2.675, 6.344, 11.929], [0.083, 6.417, 7.977], [1.448, 10.351, 9.486], [8.781, 2.547, 7.938], [6.839, 8.039, 10.584], [2.746, 3.65, 12.088], [1.724, 9.677, 12.426], [0.845, 0.39, 12.968], [0.452, 0.403, 5.811], [6.912, 5.561, 16.248], [10.4, 6.648, 6.367], [6.131, 1.59, 6.491], [0.44, 6.914, 10.603], [0.209, 5.788, 12.934], [1.228, 3.154, 5.416], [6.908, 1.422, 12.306], [7.602, 1.926, 7.051], [0.953, 1.858, 6.377], [9.009, 8.104, 9.047], [5.069, 4.354, 5.86], [8.846, 5.646, 9.794], [6.14, 2.594, 11.478], [7.509, 4.649, 12.336], [2.431, 1.623, 6.986], [10.278, 2.245, 7.431], [8.513, 5.77, 16.379], [9.216, 1.032, 10.489], [3.51, 1.493, 8.179], [5.62, 2.829, 5.54], [5.017, 1.381, 7.645], [0.186, 5.108, 14.463], [6.368, 4.187, 11.325], [8.871, 6.285, 5.881], [3.397, 4.923, 11.421], [0.337, 0.893, 10.168], [7.275, 6.494, 6.222], [0.499, 3.554, 14.204], [1.12, 6.816, 12.086], [2.263, 4.556, 7.477], [8.531, 4.134, 7.806], [8.405, 10.22, 10.133], [10.399, 9.663, 6.743], [6.222, 5.468, 5.467], [3.064, 0.186, 8.988], [1.075, 8.233, 12.884], [7.186, 9.444, 6.803], [3.447, 6.751, 18.294], [4.077, 10.271, 24.775], [4.433, 4.146, 17.106], [9.416, 2.179, 20.529], [9.314, 2.624, 22.773], [7.574, 7.831, 24.729], [7.58, 10.274, 24.777], [5.825, 3.872, 24.357], [3.686, 8.946, 18.424], [7.576, 1.214, 23.252], [4.558, 6.577, 15.347], [0.056, 9.353, 20.839], [4.075, 2.578, 24.724], [9.884, 5.235, 19.613], [4.08, 6.458, 23.251], [9.327, 0.094, 22.963], [6.134, 6.353, 18.979], [4.074, 5.021, 24.783], [9.832, 1.557, 18.663], [2.32, 2.618, 22.772], [0.58, 5.018, 24.787], [9.322, 7.872, 22.772], [5.829, 0.095, 22.96], [3.268, 4.267, 20.359], [1.061, 5.89, 15.534], [10.125, 9.679, 17.149], [2.341, 2.59, 20.367], [7.583, 1.192, 21.042], [2.181, 10.474, 19.109], [5.829, 9.123, 24.349], [5.823, 2.622, 22.769], [5.69, 0.594, 20.227], [7.575, 5.023, 24.787], [8.996, 8.214, 20.687], [3.905, 1.185, 21.095], [0.57, 2.576, 24.728], [9.324, 3.873, 24.362], [2.428, 6.092, 20.14], [5.828, 5.342, 22.967], [7.316, 9.117, 19.922], [7.577, 6.461, 23.257], [4.193, 6.572, 21.164], [8.463, 3.856, 20.085], [2.33, 9.12, 24.35], [0.581, 6.455, 23.254], [5.051, 6.054, 17.269], [9.44, 7.265, 19.052], [2.336, 7.867, 22.765], [7.569, 2.58, 24.73], [4.084, 7.829, 24.723], [9.328, 5.346, 22.975], [1.907, 9.73, 20.932], [4.077, 1.209, 23.25], [5.863, 7.51, 20.547], [0.515, 6.299, 21.089], [4.467, 1.273, 15.336], [4.683, 9.193, 20.321], [0.585, 7.826, 24.721], [5.496, 8.015, 13.245], [2.328, 5.34, 22.964], [9.328, 9.125, 24.355], [9.179, 4.969, 17.599], [7.653, 6.699, 21.198], [0.578, 10.267, 24.78], [0.84, 0.667, 17.698], [4.62, 2.235, 17.623], [1.132, 5.577, 18.622], [2.325, 0.092, 22.961], [0.576, 1.208, 23.254], [2.326, 3.872, 24.357], [5.334, 8.298, 17.263], [5.829, 7.871, 22.765], [2.534, 9.1, 16.772], [1.209, 1.341, 15.889], [5.925, 4.092, 20.828], [7.613, 9.049, 17.428], [2.047, 4.253, 17.08], [5.018, 5.026, 11.849], [2.644, 2.321, 18.341], [0.818, 1.216, 21.166], [6.266, 6.087, 13.922], [3.215, 9.861, 13.014], [9.576, 4.286, 11.528], [7.68, 3.249, 18.048], [0.751, 7.494, 17.278], [6.192, 0.067, 11.968], [2.22, 8.132, 19.782], [8.769, 2.924, 14.332], [2.26, 2.022, 13.967], [10.376, 10.075, 14.864], [4.354, 8.938, 15.095], [9.069, 5.159, 14.914], [4.88, 8.895, 11.335], [0.517, 3.576, 20.276], [5.675, 2.417, 19.281], [4.954, 0.21, 18.307]]}, "structure_after_r2SCAN": {"cell_angstrom": [10.5, 10.5, 30.0], "elements": "O O O O O O Si O O O O Si O Si O O O O O O Si Si O O O Si O O Si Si O O Si O O O Si Si O O O Si O Si O Si O O O O O Si Si Si O O Si Si O Si O Si O Si O O O Si O O O Si O O O Hf O O O Hf Hf Hf O O O Hf Hf O O O O O O O O O O O Hf O O Hf O Hf O Hf O O Hf Hf O O Hf O O Hf Hf Hf O O O O O Hf Hf Hf O O O O O O Hf O O O Hf Hf O O Hf Hf O O O O Na La Na O O O La O Na Na La O O Na La Na La O La O O O", "tags": "100011010110110101000100011010111101001101001011100110001101101100100010121122221211212212122221111112212112212121122112222121111212211211122212111111111111111111111111", "positions_angstrom": [[7.156, 2.033, 14.007], [0.661, 9.747, 8.189], [6.392, 0.08, 5.924], [7.056, 6.276, 7.814], [8.713, 1.574, 11.927], [6.532, 4.488, 9.671], [3.548, 4.322, 8.436], [8.964, 7.422, 16.09], [1.014, 5.761, 5.566], [1.879, 9.436, 10.756], [6.854, 10.336, 15.472], [2.032, 4.522, 5.865], [6.765, 2.302, 16.615], [7.682, 8.882, 9.556], [0.21, 8.219, 6.071], [8.697, 2.187, 9.491], [8.786, 9.761, 6.914], [3.462, 5.255, 9.738], [6.623, 9.384, 8.338], [3.448, 2.837, 9.083], [7.683, 5.137, 8.745], [6.382, 1.394, 15.335], [4.848, 4.446, 7.466], [6.923, 8.059, 5.989], [3.56, 4.6, 5.213], [9.874, 6.799, 9.369], [2.64, 6.356, 11.889], [0.083, 6.417, 7.977], [1.456, 10.343, 9.481], [8.781, 2.547, 7.938], [6.796, 8.076, 10.572], [2.695, 3.667, 11.973], [1.719, 9.675, 12.403], [0.8, 0.384, 12.872], [0.452, 0.403, 5.811], [6.922, 5.783, 16.15], [10.4, 6.648, 6.367], [6.131, 1.59, 6.491], [0.453, 7.021, 10.536], [0.143, 5.821, 12.807], [1.228, 3.154, 5.416], [7.097, 1.601, 12.427], [7.602, 1.926, 7.051], [0.953, 1.858, 6.377], [8.972, 8.075, 8.994], [5.069, 4.354, 5.86], [8.841, 5.633, 9.797], [6.288, 2.719, 11.557], [7.485, 4.962, 12.188], [2.431, 1.623, 6.986], [10.278, 2.245, 7.431], [8.546, 5.861, 16.185], [9.244, 1.022, 10.474], [3.51, 1.493, 8.179], [5.62, 2.829, 5.54], [5.017, 1.381, 7.645], [0.124, 5.128, 14.316], [6.371, 4.309, 11.284], [8.871, 6.285, 5.881], [3.37, 4.966, 11.372], [0.36, 0.903, 10.13], [7.275, 6.494, 6.222], [0.435, 3.573, 14.044], [1.095, 6.846, 12.02], [2.263, 4.556, 7.477], [8.531, 4.134, 7.806], [8.434, 10.188, 10.168], [10.399, 9.663, 6.743], [6.222, 5.468, 5.467], [3.064, 0.186, 8.988], [1.081, 8.241, 12.858], [7.186, 9.444, 6.803], [3.378, 6.898, 18.052], [4.08, 10.363, 24.571], [4.504, 4.268, 16.948], [9.421, 2.226, 20.264], [9.316, 2.716, 22.569], [7.576, 7.923, 24.525], [7.582, 10.366, 24.573], [5.827, 3.964, 24.153], [3.728, 9.082, 18.32], [7.578, 1.306, 23.048], [4.549, 6.788, 15.216], [0.047, 9.436, 20.634], [4.077, 2.67, 24.52], [9.921, 5.25, 19.364], [4.082, 6.55, 23.047], [9.329, 0.186, 22.759], [6.063, 6.259, 18.862], [4.076, 5.113, 24.579], [9.986, 1.589, 18.418], [2.322, 2.71, 22.568], [0.582, 5.11, 24.583], [9.324, 7.964, 22.568], [5.831, 0.187, 22.756], [3.22, 4.33, 20.143], [1.043, 5.884, 15.379], [10.202, 9.714, 16.949], [2.336, 2.63, 20.139], [7.596, 1.259, 20.81], [2.286, 10.616, 19.034], [5.831, 9.215, 24.145], [5.825, 2.714, 22.565], [5.687, 0.75, 20.07], [7.577, 5.115, 24.583], [9.077, 8.182, 20.474], [3.9, 1.272, 20.931], [0.572, 2.668, 24.524], [9.326, 3.965, 24.158], [2.416, 6.19, 19.942], [5.83, 5.434, 22.763], [7.432, 9.1, 19.707], [7.579, 6.553, 23.053], [4.2, 6.639, 20.956], [8.494, 3.89, 19.818], [2.332, 9.212, 24.146], [0.583, 6.547, 23.05], [5.01, 6.21, 17.106], [9.465, 7.288, 18.778], [2.338, 7.959, 22.561], [7.571, 2.672, 24.526], [4.086, 7.921, 24.519], [9.33, 5.438, 22.771], [1.893, 9.814, 20.796], [4.078, 1.301, 23.046], [5.904, 7.559, 20.359], [0.49, 6.389, 20.86], [4.713, 1.442, 15.322], [4.774, 9.281, 20.148], [0.587, 7.918, 24.517], [5.563, 8.214, 13.202], [2.33, 5.432, 22.76], [9.33, 9.217, 24.151], [9.163, 4.937, 17.355], [7.672, 6.732, 20.999], [0.58, 10.359, 24.576], [0.99, 0.666, 17.485], [4.648, 2.325, 17.455], [1.171, 5.614, 18.408], [2.327, 0.184, 22.757], [0.578, 1.3, 23.05], [2.328, 3.964, 24.153], [5.408, 8.403, 17.198], [5.831, 7.963, 22.561], [2.582, 9.401, 16.654], [1.075, 1.5, 15.71], [5.526, 4.241, 20.727], [7.803, 9.093, 17.331], [2.102, 4.317, 16.887], [4.971, 5.045, 11.814], [2.658, 2.384, 18.077], [0.822, 1.291, 20.974], [6.292, 6.209, 13.811], [3.206, 9.938, 12.984], [9.482, 3.955, 12.018], [7.053, 4.083, 18.128], [0.853, 7.561, 17.04], [6.31, 0.258, 12.182], [2.242, 8.233, 19.621], [9.196, 2.792, 16.179], [2.178, 2.097, 13.79], [10.024, 10.266, 14.649], [4.528, 9.184, 15.06], [9.015, 5.177, 14.749], [4.964, 9.182, 11.357], [0.522, 3.62, 20.061], [5.568, 2.575, 19.187], [4.99, 0.347, 18.158]]}, "run_times": ["melt and quench of 2 cells with the learned potential PET-MAD, 64 runs (168 atoms): 3,001 to 10,819 s each on 4 vCPUs (AMD EPYC, Intel Xeon).", "r²SCAN relaxation, 126 runs (168 atoms): 140 to 1,086 s each on 16 vCPUs (AMD EPYC, Intel Xeon).", "HSE06 single point, 4 runs (168 atoms): 629 to 934 s each on 16 vCPUs (AMD EPYC, Intel Xeon)."]}